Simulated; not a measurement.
{"step": "Cu(hfac)(cod)* → Cu(hfac)* + cod*", "abbreviations": {"cod": "1,5-cyclooctadiene, C8H12", "hfac": "hexafluoroacetylacetonate, C5HO2F6"}, "face": "Cu(111)", "about": "Part of a network of reactions for the thermal atomic layer deposition of Cu on itself. The slab was cut from the crystal at rev-vdW-DF2's lattice (a = 3.608 Å), and is 6.2 Å thick, with its lowest 50% of atoms held. In rev-vdW-DF2's tests of this slab with Cl, CO and an adatom, a finer k-mesh than the energies' moved an energy of adsorption by up to 0.02 eV (1.4%), a wider cell (where the site was the same) by 0.03 eV (2.2%), and more held layers by 0.04 eV (3.0%), where the percentages are of those energies' mean size.", "method": "Plane-wave PAW DFT in our DFT code. rev-vdW-DF2 made the structures and vibrations, from starts that learned potentials proposed, and r²SCAN+rVV10, optB88-vdW and RPBE are single points on those structures. optB88-vdW is close kin to rev-vdW-DF2, so their agreement shows little, and RPBE has no dispersion, so it binds large fragments too weakly. A star marks what is adsorbed. Each fragment is alone in its cell on a clean face, where a film that grows is crowded and rough. Energies are electronic, with no zero-point energy unless they say so. The slab is Cu100, with its lowest 50 atoms held, in a cell of 1.41 nm² by 25 Å, with a dipole correction. Its k-mesh is 2×2 shifted for structures and 3×3 shifted for energies, which are extrapolated from a Gaussian smearing of 0.2 eV. Each energy had a search for lower electronic states. rev-vdW-DF2's also tested for a magnet, and the other methods have spin only where it found one. Wavenumbers are with the slab held still, so by the reduced mass the stretch of a bond to one of its atoms is too low, by up to about half where that atom is much the lighter. Reactants and products are each at their lowest found, and apart, from runs that aren't among those timed here. For a metal complex that any cycle doses, a whole silane, H2, O2, O3 and N2O, that is only among the forms in which it lands from the gas. Free molecules and solids were relaxed in rev-vdW-DF2 too, in cells and meshes of their own, and each method has one cutoff for them and the slab. Atoms count as bonded within 1.22 times the sum of their covalent radii plus 0.1 Å, and hollows of different stacking aren't told apart.", "search": "The learned potential PET-MAD began 32 scans, and refined the lowest, which it also tried at 24 other places. Another learned potential climbed from 32 copies of the lowest tops. DFT tried 1 of the lowest paths, and a lower one may exist. Moves between sites and conformers are taken to be faster than the step. One calculator jumped between all these structures, which is the likely cause of any warning on its trajectory's energy.", "known_errors": ["Against 15 barriers of small molecules on Ru, Rh, Ir and NiAl, derived from measurements (three are those of functionals that match molecular beams, one of them RPBE), the mean absolute error was 0.41 eV (46% of the mean size) in rev-vdW-DF2, 0.50 (55%) in r²SCAN+rVV10, 0.35 (39%) in optB88-vdW and 0.16 (18%) in RPBE. On average rev-vdW-DF2 put the 7 from the gas 0.56 eV (77%) too low, the 5 splittings on the surface 0.29 eV (31%) too low and the 3 recombinations 0.28 eV (22%) too high. In rev-vdW-DF2, 29 differences between them of over 0.2 eV (0.87 on average) were 58% off, and 86% had the right sign. So rev-vdW-DF2 missed our pass mark (0.2 eV and 25%, with differences under 50% off and 85% right in sign). RPBE met it. Trends between faces are barely tested. No measured case had a halogen, a precursor or a large ligand, or was on Mo or a silicide.", "In all 26 whole reactions that were checked against tabulated enthalpies (of metal halides, carbonyls and RuO₄), all four methods put the way from the gaseous precursor to the film too far uphill, by a mean 1.6 to 1.9 eV a molecule (47% to 57% of the mean size). Their spread doesn't show this error, and how it's shared among the steps is unknown.", "A random 162 steps were searched again on PET-MAD alone, about three times as hard and from another seed. In rev-vdW-DF2 its top was over 0.1 eV lower (about 14% of a typical barrier) in 24, and that much higher in 11. Only 10 of the lower ones were converged saddles that lead to the products, and those were at most 0.5 eV lower.", "As a test of the program alone, VASP made r²SCAN+rVV10 single points on the same structures for 1099 steps of smaller fragments without spin. Its barriers differed from our DFT code's by a mean 0.004 eV (0.6% of their mean size), and by at most 0.03."], "outcome": "On the lowest proposed path DFT couldn't converge this step's saddle, so the barrier is only an estimate, which may be too high or too low. The top is no stationary point: DFT relaxed it with its reacting coordinates held where PET-MAD's path was highest, and with springs on any other bond within the adsorbate that was about to part. ", "reaction_energy_eV": {"rev-vdW-DF2": 0.12, "r²SCAN+rVV10": 0.09, "optB88-vdW": 0.18, "RPBE": -0.16, "range": "0.34 eV, 247% of their mean size (0.09 eV without RPBE)", "signs": "differ, but only by RPBE's"}, "in_rev-vdW-DF2": {"apart": {"Cu(hfac)(cod)*": "Cu to 1 Cu", "Cu(hfac)*": "Cu to 3 Cu", "cod*": "no bond to the slab"}, "at_the_top": {"bonds_to_the_slab_Å": {"Cu1–Cu(s)": [2.34, 2.42, 2.64], "O22–Cu(s)": [2.09]}, "own_bonds_Å": {"C2–C4": 1.35, "C4–C6": 1.49, "C6–C9": 1.53, "C9–C12": 1.51, "C12–C14": 1.35, "C14–C16": 1.5, "C2–C19": 1.51, "C16–C19": 1.54, "O22–C23": 1.26, "C23–C24": 1.4, "C24–C26": 1.4, "Cu1–O27": 1.95, "C26–O27": 1.26, "C26–C28": 1.55, "C28–F29": 1.36, "C28–F30": 1.36, "C28–F31": 1.34, "C23–C32": 1.56, "C32–F33": 1.36, "C32–F34": 1.36, "C32–F35": 1.35}, "bader_charge_e": -0.43, "bader_charges_e": {"Cu1": 0.38, "C2": -0.08, "C4": -0.04, "C6": 0.03, "C9": 0.06, "C12": -0.05, "C14": -0.06, "C16": 0.04, "C19": 0.06, "O22": -1.13, "C23": 0.86, "C24": -0.04, "C26": 0.86, "O27": -1.15, "C28": 1.73, "F29": -0.62, "F30": -0.64, "F31": -0.64, "C32": 1.72, "F33": -0.64, "F34": -0.62, "F35": -0.65}, "work_function_eV": {"clean": 5.04, "with_it": 4.76}, "d_band_centre_of_the_bonded_atoms_when_clean_eV": -2.45, "largest_move_of_a_slab_atom_Å": 0.14, "structure_Å": "Cu1 0.00 0.00 1.91; C2 -1.77 0.17 3.69; H3 -1.05 -0.67 3.60; C4 -2.99 -0.07 3.18; H5 -3.11 -1.02 2.63; C6 -4.27 0.69 3.28; H7 -4.70 0.77 2.26; H8 -5.00 0.05 3.82; C9 -4.27 2.09 3.93; H10 -3.93 2.02 4.97; H11 -5.32 2.41 3.98; C12 -3.51 3.15 3.17; H13 -4.13 3.87 2.63; C14 -2.18 3.35 3.11; H15 -1.86 4.23 2.53; C16 -1.03 2.63 3.75; H17 -0.28 2.43 2.97; H18 -0.53 3.35 4.43; C19 -1.30 1.33 4.53; H20 -2.01 1.53 5.35; H21 -0.35 1.04 5.01; O22 1.97 3.00 2.23; C23 2.92 2.79 3.04; C24 3.33 1.57 3.59; H25 4.28 1.57 4.13; C26 2.61 0.36 3.58; O27 1.42 0.14 3.24; C28 3.36 -0.85 4.21; F29 3.24 -0.83 5.56; F30 4.69 -0.83 3.93; F31 2.87 -2.02 3.76; C32 3.74 4.02 3.50; F33 5.07 3.88 3.22; F34 3.64 4.19 4.84; F35 3.32 5.16 2.92; Cu(s) -0.51 -1.37 -0.01; Cu(s) -1.72 0.83 0.09; Cu(s) 0.81 0.89 -0.10; Cu(s) 2.06 3.09 0.14"}}, "notes": ["Cu(hfac)(cod)* is taken as it lands from the gas, with no full bond from its Cu to the slab. A form with one may be much lower, and may be the one in which it lands on another face.", "Whatever has over nine atoms other than H is in a wider cell than the rest. Each energy is taken against its own cell's clean slab.", "In RPBE the reactant lies above the free molecule at this structure, so that method's rates here mean little."], "run_times": ["a search for a fragment's poses with the learned potential PET-MAD (135 atoms): 1,754 s on 16 vCPUs (AMD EPYC).", "a search for a step's saddles with the learned potential PET-MAD (135 atoms): 2,757 s on 16 vCPUs (AMD EPYC).", "rev-vdW-DF2 search for a saddle and its ends in our DFT code, with the learned potential PET-MAD choosing the steps, 2 runs (135 atoms): 2,066 to 33,145 s each on 16 vCPUs (Intel Xeon).", "rev-vdW-DF2 relaxation of a slab in our DFT code (100 atoms): 52 s on 16 vCPUs (AMD EPYC).", "rev-vdW-DF2 single point on a slab in our DFT code, with a search for lower electronic states, 3 runs (100 to 135 atoms): 39 to 1,473 s each on 16 vCPUs (AMD EPYC, AMD EPYC 9755, Intel Xeon).", "r²SCAN+rVV10 single point on a slab in our DFT code, with a search for lower electronic states, 2 runs (100 to 135 atoms): 264 to 640 s each on 16 vCPUs (AMD EPYC, AMD EPYC 9755).", "optB88-vdW single point on a slab in our DFT code, with a search for lower electronic states, 2 runs (100 to 135 atoms): 194 to 230 s each on 16 vCPUs (AMD EPYC 9755, Intel Xeon).", "RPBE single point on a slab in our DFT code, with a search for lower electronic states, 2 runs (100 to 135 atoms): 118 to 166 s each on 16 vCPUs (AMD EPYC 9755, Intel Xeon).", "searches for saddles and their ends with a learned potential, and not DFT (135 atoms): 24 s on one shared H100.", "rev-vdW-DF2 force constants of an adsorbate by finite differences in our DFT code, 6 runs (135 atoms): 1,659 to 2,347 s each on 16 vCPUs (AMD EPYC 9755)."]}